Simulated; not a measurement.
{"formula": "SrHgSn", "space_group": "P6_3mc", "property": "surface energy and work function", "of": {"face": "(1 0 -1 2)", "terminations": ["half a plane of Hg, with Sn at 0.46 Å and 2 Sr at 0.77 Å beneath it as cut", "half a plane of Hg, with Sn at 1.53 Å beneath it as cut"]}, "method": {"name": "r²SCAN on a slab", "program": "dft", "known_error": "In our r²SCAN tests, work functions were 0.2 eV too low on average and up to 0.7 (37 faces of 16 crystals), and five elements' mean surface energies within 21% of measurement; compounds' are untested."}, "notes": ["The surface stress is rough: in our test on one face of a metal, it went from 0.8 to 1.9 N/m with the mesh and the thickness.", "The cut leaves half of one plane on each side, and a face that ends in a whole plane can have very different values.", "The slab's two sides differ, so its energy and stress are their means, and any pair of numbers is in the order of the terminations.", "The slab is bare and stoichiometric. A learned potential (PET-OMat) chose its cut and starting positions, from which r²SCAN relaxed it, with its middle held. A reconstruction may have been missed, and no other thickness was tried.", "The values leave out spin–orbit coupling."], "caution": "The crystal's structure or ground state is in some doubt; see the notes after the results.", "structure": {"cell": {"a": 4.932, "c": 8.345}, "sites": [["Sr", "2a", 0, 0, 0], ["Hg", "2b", "1/3", "2/3", 0.2046], ["Sn", "2b", "1/3", "2/3", 0.7825]], "relaxed_in": "r²SCAN", "starting_structure": "a calculated one from the Materials Project", "slab": {"atoms": 60, "thickness_A": 14.9, "surface_cell": {"a": 9.86, "b": 11.94, "gamma": 90.0}}}, "values": {"mean_surface_energy_J_per_m2": 0.68, "work_function_eV": [3.27, 3.84], "mean_tensile_surface_stress_averaged_over_directions_N_per_m": 0.6, "outer_atoms_move_out_from_slab_middle_A": [{"Hg": -0.57}, {"Hg": 0.5}]}, "ground_state": {"method": "r²SCAN", "program": "dft", "energy_above_hull_meV_per_atom": 0, "magnetic_order": "none"}, "notes_on_the_results": {"notes": ["The cut breaks 11.9 Sr–Hg (3.32 to 3.77 Å), 10.2 Sr–Sn (3.38 to 3.70 Å) and 6.8 Hg–Sn (2.92 to 3.52 Å) bonds per nm², for the two new faces together.", "Another cut of this face gives 0.61 J/m², as the mean of its two sides.", "The remaining notes are on the crystal's structure and ground state.", "Learned potentials relaxed some other structures of this formula and put them higher, and DFT didn't calculate them, so one may still be lower."]}, "run_times": {"this_property": ["The learned potential PET-OMat, first guess at the structure, which DFT may not use (6 atoms): 10 s on 4 vCPUs (AMD EPYC).", "The learned potential PET-OMat, screening and relaxations of candidate slabs, 3 runs (at most 112 atoms): from 29 s (1 face) to 5.0 min (12 faces) on 16 vCPUs (AMD EPYC), summing to 6.4 min.", "r²SCAN relaxation in a fixed cell, 6 runs (cell with vacuum): from 17 s (12 atoms, 64 k-points, 6 steps) to 6.8 min (60 atoms, 16 k-points, 9 steps) on 16 vCPUs (AMD EPYC), summing to 13 min.", "r²SCAN single point, 7 runs: from 22 s (12 atoms, 616 k-points) to 4.2 min (60 atoms, 30 k-points, cell with vacuum) on 16 vCPUs (AMD EPYC), summing to 10 min.", "r²SCAN single point, 4 runs: from 21 s (6 atoms, 968 k-points) to 1.7 min (6 atoms, 1,210 k-points) on 4 vCPUs (AMD EPYC), summing to 4.0 min.", "Together these used 8.0 vCPU-hours.", "These runs were for 6 cuts of its faces together."]}}